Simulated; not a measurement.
{"formula": "YMg2Cu2", "space_group": "I4/mmm", "property": "orbital make-up of the electronic states", "method": {"name": "r²SCAN, with Löwdin's projections of the states", "program": "our DFT code", "known_error": "In our tests on 61 crystals, our DFT code and VASP agreed within 0.05 eV on a centre and 1 point on a share nine times in ten, but another choice of orbitals often changes a share by 10 to 60% of itself, and typically moves a centre by 0.1 eV, or by 0.3 for an early metal's d and 0.7 for a metal's p."}, "notes": ["Our DFT code projects the states on free atoms' orbitals, made orthogonal by Löwdin's method, and our own script averages over energy, so counts and shares are approximate.", "A shell's centre is the mean energy of the middle 80% of its filled states, over all its element's atoms, and its marks are the means around their 10% and 90% points. Its count includes its share of the bonds, so a formally empty shell has one too.", "Energies are from the Fermi level, and states are counted down to −12 eV, or −17 for Y 4d. A shell may have gaps between its marks, so its centre is a mean and needn't be a level. Weight in a distant band can pull a mark far out, and the centre too.", "Densities of states are of both spins, and are converged to about 5%, except beside narrow peaks and in dips. Those at the Fermi level are averaged over about 0.1 eV, so beside a steep edge they take in its tail.", "The d shell of Y is wide enough to take in part of the neighbours' states, so its weight in the filled states and at the Fermi level can be too high."], "caution": "Some of these results are doubtful; see the notes after them.", "structure": {"cell": {"a": 4.054, "c": 11.839}, "sites": [["Y", "2a", 0, 0, 0], ["Mg", "4d", 0, 0.5, 0.25], ["Cu", "4e", 0, 0, 0.4001]], "relaxed_in": "r²SCAN", "starting_structure": "a calculated one from the Open Quantum Materials Database"}, "values": {"filled_shells": {"Y 4d": {"electrons_per_atom": 2.3, "centre_eV": -1.88, "lower_mark_eV": -4.3, "upper_mark_eV": -0.2}, "Cu 3d": {"electrons_per_atom": 9.8, "centre_eV": -3.16, "lower_mark_eV": -3.7, "upper_mark_eV": -2.6}}, "states_at_the_fermi_level_per_eV_per_atom": 0.58, "mean_states_per_eV_per_atom_in_ranges_from_the_fermi_level": {"−1.5 to 0 eV": 0.46, "−0.3 to 0 eV": 0.58, "0 to 0.3 eV": 0.58, "0 to 1.5 eV": 0.55}, "shares_at_the_fermi_level_percent": {"Y 4d": 44, "Cu 3d": 6, "the rest": 50}, "states_at_the_fermi_level_per_eV_per_atom_of_its_element": {"Y 4d": 1.27, "Cu 3d": 0.089}}, "ground_state": {"method": "r²SCAN", "program": "our DFT code", "energy_above_hull_meV_per_atom": 54, "magnetic_order": "none"}, "notes_on_the_results": {"notes": ["Within 1.5 eV of the Fermi level the density of states, per eV and atom and averaged over about 0.1 eV, is highest (0.65) at +0.95 eV. Within 1.5 eV of the Fermi level it is lowest (0.33) at the lower end of that range.", "The rest of the states lies in shells that aren't named, such as most elements' outer s, or in no orbital, as between the atoms. At the Fermi level it is so large that the named shells are a poor description. Most metals' empty p shells aren't projected on, so their neighbours' counts and shares take in part of that weight."]}, "run_times": {"this_property": ["Our DFT code, r²SCAN single point with density of states (5 atoms, 9×9×9 k-mesh, 17×17×17 k-mesh for the density of states): 32 s on 4 vCPUs (AMD EPYC)."]}}